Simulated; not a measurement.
{"formula": "Cu2CoSiO5", "space_group": "C2/m", "property": "effective masses", "method": {"name": "r²SCAN+U without spin–orbit coupling or phonons, as the bare bands' conductivity masses, averaged over each edge's carriers at 300 K", "program": "The DFT code and BoltzTraP2 26.3.1"}, "notes": ["A carrier's mass is the harmonic mean over directions.", "The distance to the next band is the least at one k-point, among the states within 0.1 eV of the edge.", "The masses are averaged over magnetic domains.", "The moments are held in their order, which a real crystal may have lost at 300 K. Another order, even of nearly the same energy, can halve or double a heavy mass.", "Values are capped at 50 mₑ. A heavier mass is only rough, and the interpolation's noise can make it far too light.", "These masses can depend strongly on the U, and with the same U two codes differed by a quarter in one of our tests. Real carriers in such a crystal may hop as small polarons, which are left out.", "The remaining notes are on the crystal's structure and ground state.", "r²SCAN binds monovalent Cu in oxides too weakly against divalent Cu and the metal, by about 0.1 eV for each Cu atom in our test against measurement. So it makes Cu₂O unstable against CuO and Cu, though the real one is stable.", "r²SCAN+U can choose the wrong magnetic order, or give one to a crystal that really has none."], "caution": "Some of these results are doubtful; see the notes after them.", "values": {"electron_mass_mₑ": 10, "electron_masses_by_direction_mₑ": {"along a": 5.7, "along b": 8.8, "normal to the ab plane": "over 50"}, "electron_density_of_states_mass_mₑ": 12, "effective_density_of_conduction_states_at_300_K_per_cm3": 1e+21, "distance_to_the_next_conduction_band_of_its_spin_eV": 0.02, "hole_mass_mₑ": 3.7, "hole_masses_by_direction_mₑ": {"along b": 2.3, "at 2° from a": 3.1, "at 2° from the normal to the ab plane": 20}, "hole_density_of_states_mass_mₑ": 3.3, "effective_density_of_valence_states_at_300_K_per_cm3": 1.5e+20, "distance_to_the_next_valence_band_of_its_spin_eV": 0.06}, "structure": {"cell": {"a": 9.453, "b": 6.26, "c": 7.899, "beta": 118.43}, "sites": [["Cu", "4e", 0.25, 0.25, 0], ["Cu", "4i", 0.1109, 0, 0.199], ["Co", "4h", 0, 0.2647, 0.5], ["Si", "4i", 0.2724, 0, 0.651], ["O", "4i", 0.1082, 0, 0.4378], ["O", "4i", 0.1272, 0, 0.9681], ["O", "4i", 0.4346, 0, 0.6312], ["O", "8j", 0.2464, 0.218, 0.7482]], "relaxed_in": "r²SCAN+U (U = 2.3 eV on Co)", "starting_structure": "a calculated one from the Open Quantum Materials Database"}, "ground_state": {"method": "r²SCAN+U", "program": "dft", "energy_above_hull_meV_per_atom": 37, "magnetic_order": "antiferromagnetic"}, "notes_on_the_results": {"notes": ["Electrons: 5.69 mₑ along a, 8.82 along b and 250 normal to the ab plane, with a harmonic mean of 10.2. Their density-of-states mass, with all bands and valleys, is 11.9 mₑ. At the edge's own wavevector, the next band of its spin lies 0.31 eV higher. Among the states within 0.1 eV of the edge, that vertical distance falls to about 0.02 eV.", "The gap of these bands, 1.07 eV, is well under HSE06's, 3.41, but HSE06 can overstate the gaps of such compounds, so either may be the nearer.", "The magnetic cell is twice as large as the crystal's primitive cell. That folds the bands, so the next band can be the same one, brought from another wavevector.", "The remaining notes are on the crystal's structure and ground state.", "In its magnetic order, a distortion shifts atoms by up to 0.04 Å, which is averaged out in the structure that is given.", "The crystal has moments on Cu, which has no U, and in our tests on such compounds the gap in r²SCAN+U was typically a third of HSE06's."], "on_the_method": {"known_error": "We have no test on magnets or on bands as narrow as its electrons' and holes', whose masses depend strongly on the functional and the U, and whose real carriers often hop as small polarons."}}, "run_times": {"this_property": ["r²SCAN+U single point with band energies, 9 runs (36 atoms, 96 k-points, spin-polarised): from 39 s (bands at 1 k-point) to 2.0 min (bands at 160 k-points) on 16 vCPUs (AMD EPYC), summing to 13 min.", "BoltzTraP2, band interpolation and Boltzmann transport (36 atoms, 16 bands, 397 irreducible k-points): 10 s on 4 vCPUs (AMD EPYC).", "Together these used 3.6 vCPU-hours."]}}